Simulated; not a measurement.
{"formula": "Cu2ZnSnTe2Se2", "space_group": "C2", "property": "band gap", "method": {"name": "HSE06, without phonons or spin–orbit coupling, but for the values that name the coupling", "program": "dft", "known_error": "In our tests on 80 compounds of Cu or Ag, HSE06 missed the measured gap by 0.35 eV on average, and was usually too narrow."}, "notes": ["The change that spin–orbit coupling makes to the gap is from HSE06 made self-consistent with it."], "structure": {"cell": {"a": 13.128, "b": 5.882, "c": 5.869, "beta": 116.36}, "sites": [["Cu", "4c", 0.25, 0, 0.2766], ["Zn", "2a", 0, 0.5186, 0], ["Sn", "2b", 0, 0.9775, 0.5], ["Te", "4c", 0.1383, 0.2591, 0.8968], ["Se", "4c", 0.1333, 0.7389, 0.3715]], "relaxed_in": "r²SCAN+rVV10", "starting_structure": "a calculated one from the Open Quantum Materials Database"}, "values": {"band_gap_eV": 0.6, "gap_type": "direct", "valence_top_at": "Γ", "conduction_bottom_at": "Γ", "least_direct_gap_eV": 0.6, "band_gap_with_spin_orbit_eV": 0.46, "least_direct_gap_with_spin_orbit_eV": 0.46}, "ground_state": {"method": "r²SCAN+rVV10", "program": "dft", "energy_above_hull_meV_per_atom": 36, "band_gap_eV": 0.07, "band_gap_with_spin_orbit_eV": 0.0, "magnetic_order": "none"}, "run_times": {"this_property": ["HSE06 single point with band energies, 4 runs (8 atoms): from 26 s (48 k-points, bands at 5 k-points) to 34 s (75 k-points, bands at 5 k-points) on 16 vCPUs (AMD EPYC), summing to 1.9 min.", "HSE06 single point, 2 runs (8 atoms): 56 s (48 k-points) and 88 s (75 k-points) on 16 vCPUs (AMD EPYC).", "HSE06+SOC single point with band energies, 2 runs (8 atoms, 48 k-points): 1.7 min (bands at 1 k-point) and 2.1 min (bands at 5 k-points) on 32 vCPUs (AMD EPYC).", "Together these used 3.2 vCPU-hours."]}}